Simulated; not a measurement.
{"formula": "Cd2AuPuO6", "space_group": "C2/m", "property": "electric field gradients and quadrupole couplings", "method": {"name": "r²SCAN+U (U = 1 eV on Pu)", "program": "dft", "known_error": "These runs use the DFT code's usual PAW data, as the ground state did."}, "notes": ["The gradients are for atoms at rest. Vzz is the tensor's principal value of largest size. A coupling is the size of eQVzz/h, for the isotope's tabulated quadrupole moment Q (Stone, IAEA, INDC(NDS)-0833, 2021). A site's number counts its element's sites in the structure's order.", "Spin–orbit coupling is left out, which can move the gradients at and beside Au and Pu. In our tests it moved some heavy elements' by next to nothing, and Bi's in Bi₂Se₃ by over half.", "The gradients are those of the magnetic state, whose order, uneven filling of the orbitals or slight distortion can give a site a gradient or an asymmetry that the structure's symmetry forbids. Where it makes a site's atoms differ, the largest is given. An NQR line leaves out the hyperfine field of that order, which would split it.", "The remaining notes are on the crystal's structure and ground state.", "r²SCAN+U can choose the wrong magnetic order, or give one to a crystal that really has none."], "caution": "Some of these results are doubtful; see the notes after them.", "values": {"sites": {"Cd": {"Vzz_1e21_V_per_m2": -7.55, "asymmetry": 0.96}, "Au": {"Vzz_1e21_V_per_m2": 13.5, "asymmetry": 0.33, "Vzz_axis": "at 89° to its shortest bond (to O)", "isotope": "197Au", "quadrupole_coupling_size_MHz": 178, "highest_NQR_line_MHz": 90.6}, "Pu": {"Vzz_1e21_V_per_m2": null}, "O1": {"Vzz_1e21_V_per_m2": 5.05, "asymmetry": 0.22, "isotope": "17O", "quadrupole_coupling_size_MHz": 3.12, "highest_NQR_line_MHz": 0.928}, "O2": {"Vzz_1e21_V_per_m2": 10.2, "asymmetry": 0.08, "isotope": "17O", "quadrupole_coupling_size_MHz": 6.34, "highest_NQR_line_MHz": 1.9}}}, "structure": {"cell": {"a": 10.826, "b": 5.668, "c": 5.336, "beta": 114.78}, "sites": [["Cd", "4i", 0.2565, 0, 0.8297], ["Au", "2a", 0, 0, 0], ["Pu", "2d", 0, 0.5, 0.5], ["O", "4i", 0.3255, 0, 0.499], ["O", "8j", 0.0947, 0.2359, 0.865]], "relaxed_in": "r²SCAN+U (U = 1 eV on Pu)", "starting_structure": "a calculated one from the Alexandria database"}, "ground_state": {"method": "r²SCAN+U", "program": "dft", "energy_above_hull_meV_per_atom": 42, "magnetic_order": "ferromagnetic", "kind_of_order_is_decided_in_this_method": false}, "notes_on_the_results": {"notes": ["In 10²¹ V/m², Vzz comes out as +63.3 (asymmetry 0.90) at Pu. That isn't given as a value, since the f shell may be partly filled, and this calculation can't be relied on for which of its orbitals are filled.", "By Löwdin's projections in the DFT code, Au's d orbitals hold 8.98 electrons, and dxy + dx²−y² − (dxz + dyz)/2 − dz² is −0.70, with z along the axis of Vzz. These counts move charge from anions to cations, so they compare only between sites with like neighbours, and to about 0.03 electron. A positive imbalance makes Vzz more positive, but uneven p orbitals, which aren't counted, often outweigh it.", "The gradient at Au is less sure than the known error says. Those of linear gold(I) were 11 to 38% too small, and those of square-planar gold(III) up to 1.9 mm/s off, most of all where the measured one is near zero.", "Where the asymmetry is near 1, Vzz's sign and axis say little.", "The remaining notes are on the crystal's structure and ground state.", "The ground state's moments on plutonium are the spins alone, without the orbital moments that spin–orbit coupling brings. The real moments on plutonium, and their order, may be quite different, or they may vanish.", "The magnetic order is undecided, since the lowest states are too close to rank with confidence.", "The gap depends on the order: in r²SCAN+U and on the same k-points, another state, with opposed spins and no net moment, has a gap that is 0.28 eV wider.", "The electrons with a U may settle in several states, and this is the lowest that a search found in this cell."]}, "run_times": {"this_property": ["r²SCAN+U single point with electric field gradients (10 atoms, 288 k-points, spin-polarised): 3.6 min on 4 vCPUs (Intel Xeon).", "r²SCAN+U single point (10 atoms, 288 k-points, spin-polarised): 43 s on 16 vCPUs (Intel Xeon).", "Together these used 26 vCPU-minutes."]}}